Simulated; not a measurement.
{"material": "amorphous Si₃₇Ge₂₉Te₃₄", "family": "selector and phase-change alloys", "design": {"base": "Ge", "second": "Te", "second_percent": 34, "third": "Si", "third_percent": 37, "fourth": null, "fourth_percent": 0}, "nominal_atomic_percent": {"Ge": 29.0, "Si": 37.0, "Te": 34.0}, "method": "A learned potential (a NEP) cooled 6 melts of about 100 atoms (starting temperature 1200 K) at 0.7 K/ps, under 0.3 GPa, and another, PET-MAD, annealed them. r²SCAN+rVV10 then relaxed each glass's atoms and volume at 0 K. The melts were cooled under a load, which was chosen to bring six trial glasses near their measured densities. So fast a quench leaves more disorder than a real glass has, and the composition may really crystallise or unmix. The cells were relaxed in r²SCAN+rVV10 at one k-point, without spin, first by VASP and then more tightly by our DFT code, which moved a cell's atoms by up to 0.24 Å. The density, the neighbours, the spectrum and HSE06's levels are our DFT code's, of the cells as it left them. The moduli, the formation energy and any dielectric constant are VASP's, of the cells as VASP had left them. A cell counts as relaxed if no force is over 0.15 eV/Å. A learned potential proposes how the ions follow a strain or a field, and directions in which it slides are pinned. That can leave one cell's modulus a fifth too high. The moduli are Voigt's averages, an upper bound. Neighbours are counted within 0.4 Å of the sum of their covalent radii but not across four-membered rings, and their means are over the atoms. The mean bond length averages each kind of bond's median. The formation energy is from the elements' crystals and molecules, whose runs had their own cutoff and k-meshes, with no correction. The electrons' responses are plain r²SCAN's. The spectrum is our DFT code's, of independent electrons on a 2×2×2 mesh, with the empty bands raised by HSE06's shift. Tauc's line is fitted where α is 100,000 to 400,000 per cm. The index is at 1550 nm, from that spectrum alone. The index leaves out the defects' absorption, below the Tauc gap or under 0.25 eV in r²SCAN. A nearly gapless cell's index can be a fifth from the others'. In plain r²SCAN the mean gap of the cells is 0.47 eV at Γ, but 0.30 eV on the spectrum's mesh, so a gap at Γ can overstate a cell's band gap.", "check_against_measurements": {"summary": "Against measurements on chalcogenide films and glasses, this method's mean error, and its root-mean-square error in a change, were: density 3% low and 4% (32 cases, and 1 with no value); Young's modulus 14% low and 20% (32 cases); index 7% high and 11% (18 cases); dielectric constant κ 4% high and 24% (8 cases, and 2 with no value); Tauc gap 22% low and 29% (27 cases). Over amorphous materials of all sorts, they were 1% high and 2% for 50 bond lengths, and 1% high and 13% for 53 coordination numbers. Between like materials the Tauc gap did no better than predicting no change. There were too few cases to judge dielectric constant κ. No formation energy or thermal conductivity was compared. The check didn't have our DFT code's relaxation, spectra and levels, so the errors with those are untested.", "properties": {"density": {"bar": "met", "least_change_taken_as_resolved": "10%"}, "Young's modulus": {"bar": "missed, with an error in a change of 20%, against a bar of 13% and 44% for predicting no change", "least_change_taken_as_resolved": "22%"}, "refractive index": {"bar": "missed, with an error in a change of 11%, against a bar of 3.5% and 22% for predicting no change", "least_change_taken_as_resolved": "13%"}, "mean bond length": {"bar": "missed, with an error in a change of 2.7% among films, against a bar of 2% and 22% for predicting no change", "least_change_taken_as_resolved": "4%"}, "mean coordination number": {"bar": "missed, with an error in a change of 13% (15% among films), against a bar of 10% and 69% for predicting no change", "least_change_taken_as_resolved": "17%"}}, "failed": {"Tauc gap, between like materials": "an error in a change of 29%, against a bar of 9% and 24% for predicting no change"}}, "density_g_per_cm3": {"mean": 4.526, "standard_error": 0.021, "cells": 6}, "youngs_modulus_gpa": null, "refractive_index": null, "static_dielectric_constant": {"mean": 19.129, "standard_error": 0.08, "cells": 2}, "tauc_gap_ev": {"mean": 0.594, "standard_error": 0.066, "cells": 6}, "mean_coordination": {"mean": 3.33, "standard_error": 0.004, "cells": 6}, "mean_bond_length_angstrom": {"mean": 2.501, "standard_error": 0.004, "cells": 6}, "formation_energy_ev_per_atom": {"mean": 0.111, "standard_error": 0.002, "cells": 6}, "reuss_lower_bound_on_youngs_modulus_gpa": null, "neighbours": {"Ge": {"Ge": {"number": 1.184, "median_distance_angstrom": 2.511}, "Si": {"number": 1.408, "median_distance_angstrom": 2.416}, "Te": {"number": 1.213, "median_distance_angstrom": 2.681}}, "Si": {"Ge": {"number": 1.104, "median_distance_angstrom": 2.416}, "Si": {"number": 1.874, "median_distance_angstrom": 2.353}, "Te": {"number": 1.018, "median_distance_angstrom": 2.546}}, "Te": {"Ge": {"number": 1.034, "median_distance_angstrom": 2.681}, "Si": {"number": 1.108, "median_distance_angstrom": 2.546}, "Te": {"number": 0.059, "median_distance_angstrom": 2.922}}}, "spectrum": {"note": "Near and below the gap it includes the defect states that so fast a quench leaves. There one cell's transition can dominate, and so coarse a mesh can exaggerate it. Points that those lowest transitions dominate are left out.", "photon_energy_ev": [0.1, 1.1, 1.6, 2.1, 2.6, 3.1, 3.6], "epsilon_2": [0.0, 5.21, 7.946, 10.026, 11.985, 14.111, 15.655]}, "each_cells_hse06_gap_between_levels_at_gamma_ev": [0.617, 0.821, 0.619, 0.923, 0.684, 0.634], "hse06_shift_of_the_spectrum_ev": 0.308, "each_cells_refractive_index": [null, 4.251, 3.895, 4.077, 4.275, 4.216], "notes_on_the_results": {"why_null": "Values of refractive_index and each_cells_refractive_index that aren't known to be sound are left out. Values of youngs_modulus_gpa and reuss_lower_bound_on_youngs_modulus_gpa that aren't known to be sound are left out.", "remarks": ["Cell 1 gave no response to a field. As VASP had left it, its gap in r²SCAN is under 0.25 eV on the spectrum's finer mesh, which is too narrow for a finite field, and its response is left out.", "Cell 3 gave no response to a field. As VASP had left it, its gap in r²SCAN is under 0.25 eV on the spectrum's finer mesh, which is too narrow for a finite field, and its response is left out.", "HSE06's highest filled and lowest empty levels at Γ may be a defect's.", "HSE06's shift is how much further apart it puts the six levels on each side of the gap, on average, than r²SCAN does.", "Tauc's line is fitted to the cells' mean r²SCAN spectrum of independent electrons, raised by HSE06's shift, where α is 100,000 to 400,000 cm⁻¹.", "The cells that have a spectrum have a mean density of 4.526 g/cm³."]}, "run_times": ["melt and quench on a learned NEP in LAMMPS, and an anneal on PET-MAD-S 1.6, 6 runs (100 atoms): 1,169 to 1,263 s each on 4 vCPUs (AMD EPYC).", "r²SCAN+rVV10 relaxation in our DFT code, 6 runs (100 atoms): 70 to 218 s each on 8 vCPUs (AMD EPYC, Intel Xeon).", "r²SCAN optical spectrum and HSE06 levels in our DFT code, 6 runs (100 atoms): 78 to 129 s each on 16 vCPUs (AMD EPYC)."]}